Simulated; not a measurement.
{"formula": "TlCuFeF6", "space_group": "C2", "property": "refractive index and optical absorption", "method": {"name": "r²SCAN+U by independent particles, moved to HSE06's gap, without excitons, local fields, phonons or spin–orbit coupling", "program": "dft", "known_error": "We have no test on magnets, and in our tests on 54 other crystals with direct gaps over 1.2 eV, it missed the refractive index measured below the gap by 3% on average."}, "notes": ["The onsets share the error of HSE06's gap. In our tests on 44 magnetic insulators of 3d metals, HSE06 missed the measured gap, mostly an edge of absorption, by 0.7 eV on average, and was usually too wide.", "Coordinates of k are in the reciprocal axes of the conventional cell.", "The remaining notes are on the crystal's structure and ground state.", "r²SCAN+U can choose the wrong magnetic order, or give one to a crystal that really has none."], "caution": "Some of these results are doubtful; see the notes after them.", "structure": {"cell": {"a": 5.505, "b": 8.991, "c": 5.991, "beta": 92.11}, "sites": [["Tl", "2a", 0, 0, 0], ["Cu", "2b", 0, 0.326, 0.5], ["Fe", "2b", 0, 0.6642, 0.5], ["F", "4c", 0.1191, 0.4898, 0.6778], ["F", "4c", 0.1586, 0.7948, 0.7051], ["F", "4c", 0.1935, 0.1794, 0.6597]], "relaxed_in": "r²SCAN+U (U = 2.5 eV on Fe)", "starting_structure": "a calculated one from the Alexandria database"}, "values": {"refractive_index_at_long_wavelengths": 1.56, "electronic_permittivity": 2.44, "refractive_index_at_589_nm": 1.58, "refractive_index_at_589_nm_by_polarisation": {"at 42° from a": 1.55, "along b": 1.6, "at 44° from c": 1.6}, "birefringence_at_long_wavelengths": 0.041, "birefringence_at_589_nm": 0.045, "abbe_number": 41, "onset_of_direct_absorption_at_1_per_μm_eV": 3.93, "onset_above_band_gap_eV": 0.11, "onset_of_direct_absorption_at_10_per_μm_eV": 5.71, "direct_absorption_at_589_nm_per_μm": 0, "efficiency_of_an_ideal_solar_cell_0.5_μm_thick_by_direct_absorption_percent": 0.1}, "ground_state": {"method": "r²SCAN+U", "program": "dft", "energy_above_hull_meV_per_atom": 38, "magnetic_order": "ferrimagnetic", "kind_of_order_is_decided_in_this_method": false}, "notes_on_the_results": {"notes": ["Every transition is moved up by 2.40 eV, which makes the least direct gap 3.93 eV, as in HSE06. The band gap in HSE06 is 3.82 eV, and without a phonon or the flip of a spin nothing is absorbed between the two.", "The transition across r²SCAN+U's least direct gap, at a point near k = (0, 0.67, 0), is weak: its Kane energy 2|p|²/m is 0.01 eV, as a mean over polarisations. No transition at that point up to 3.0 eV higher has a mean Kane energy of 1 eV.", "The polarisations' onsets lie close together: their spread, from where one reaches 1 per μm to where all do, is 0.01 eV.", "Up to 11 eV, the mean ε₂, smoothed by 0.1 eV, has 7 peaks, of which the lowest in energy and the most prominent are 0.25 at 4.7 eV, 2.8 at 9.0 eV, 2.9 at 9.8 eV and 2.7 at 10.5 eV.", "The shift exceeds the gap that it corrects, so the strength of the absorption near the edge is uncertain. Where that absorption is strong, the index is uncertain too, even at long wavelengths. In a magnet one shift for all transitions is crude, and those within an ion's own shell, which colour many such crystals, are missing. If p, d or f levels of Tl form a band edge, spin–orbit coupling mixes them, which can brighten a weak or forbidden transition, though not one that parity forbids.", "The remaining notes are on the crystal's structure and ground state.", "The magnetic order is undecided, since the lowest states are too close to rank with confidence.", "The crystal has moments on Cu, which has no U, and in our tests on such compounds the gap in r²SCAN+U was typically a third of HSE06's."]}, "run_times": {"this_property": ["HSE06 single point with band energies (9 atoms, 48 k-points, bands at 6 k-points, spin-polarised): 49 s on 16 vCPUs (Intel Xeon).", "r²SCAN+U single point with independent-particle optics (9 atoms, 294 k-points, 83 bands, k·p interpolation between the k-points, spin-polarised): 83 s on 16 vCPUs (Intel Xeon).", "r²SCAN+U single point with independent-particle optics (9 atoms, 294 k-points, 1 k-point for the optics, 20 empty bands, spin-polarised): 44 s on 16 vCPUs (AMD EPYC).", "Together these used 47 vCPU-minutes."]}}